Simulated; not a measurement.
{"formula": "MgCr3(SO4)6", "space_group": "R3", "property": "electric field gradients and quadrupole couplings", "method": {"name": "r²SCAN+U (U = 1 eV on Cr)", "program": "dft", "known_error": "In our tests on 74 crystals, none a known magnet or with a U, 83 quadrupole couplings lay typically 10% from the measured ones, but small ones can be far off, and in four salts with nearly degenerate d orbitals Fe's Mössbauer splittings were mostly 1.6 to 3 times too large."}, "notes": ["The gradients are for atoms at rest. Vzz is the tensor's principal value of largest size. A coupling is the size of eQVzz/h, for the isotope's tabulated quadrupole moment Q (Stone, IAEA, INDC(NDS)-0833, 2021). A site's number counts its element's sites in the structure's order.", "The gradients are those of the magnetic state, whose order, uneven filling of the orbitals or slight distortion can give a site a gradient or an asymmetry that the structure's symmetry forbids. Where it makes a site's atoms differ, the largest is given. An NQR line leaves out the hyperfine field of that order, which would split it.", "The remaining notes are on the crystal's structure and ground state.", "In our tests on oxides, the gap in r²SCAN with a U missed measured ones by 0.5 eV on average, and was about as often too wide as too narrow.", "r²SCAN+U can choose the wrong magnetic order, or give one to a crystal that really has none."], "caution": "Some of these results are doubtful; see the notes after them.", "values": {"sites": {"Mg": {"Vzz_1e21_V_per_m2": 0.145, "asymmetry": 0.0, "Vzz_axis": "along c", "isotope": "25Mg", "quadrupole_coupling_size_MHz": 0.7, "highest_NQR_line_MHz": 0.21}, "Cr1": {"Vzz_1e21_V_per_m2": -0.085, "asymmetry": 0.0, "isotope": "53Cr", "quadrupole_coupling_size_MHz": 0.307, "highest_NQR_line_MHz": 0.154}, "Cr2": {"Vzz_1e21_V_per_m2": 1.3, "asymmetry": 0.0, "isotope": "53Cr", "quadrupole_coupling_size_MHz": 4.72, "highest_NQR_line_MHz": 2.36}, "Cr3": {"Vzz_1e21_V_per_m2": 4.98, "asymmetry": 0.0, "isotope": "53Cr", "quadrupole_coupling_size_MHz": 18.1, "highest_NQR_line_MHz": 9.04}, "S1": {"Vzz_1e21_V_per_m2": -2.28, "asymmetry": 0.2, "isotope": "33S", "quadrupole_coupling_size_MHz": 3.82, "highest_NQR_line_MHz": 1.92}, "S2": {"Vzz_1e21_V_per_m2": -2.42, "asymmetry": 0.94, "isotope": "33S", "quadrupole_coupling_size_MHz": 4.07, "highest_NQR_line_MHz": 2.31}, "O1": {"Vzz_1e21_V_per_m2": 14.5, "asymmetry": 0.31, "isotope": "17O", "quadrupole_coupling_size_MHz": 8.94, "highest_NQR_line_MHz": 2.64}, "O2": {"Vzz_1e21_V_per_m2": 13.1, "asymmetry": 0.12, "isotope": "17O", "quadrupole_coupling_size_MHz": 8.12, "highest_NQR_line_MHz": 2.43}, "O3": {"Vzz_1e21_V_per_m2": 14.7, "asymmetry": 0.17, "isotope": "17O", "quadrupole_coupling_size_MHz": 9.08, "highest_NQR_line_MHz": 2.71}, "O4": {"Vzz_1e21_V_per_m2": 14.9, "asymmetry": 0.05, "isotope": "17O", "quadrupole_coupling_size_MHz": 9.22, "highest_NQR_line_MHz": 2.77}, "O5": {"Vzz_1e21_V_per_m2": 14.9, "asymmetry": 0.24, "isotope": "17O", "quadrupole_coupling_size_MHz": 9.22, "highest_NQR_line_MHz": 2.73}, "O6": {"Vzz_1e21_V_per_m2": 14.2, "asymmetry": 0.26, "isotope": "17O", "quadrupole_coupling_size_MHz": 8.8, "highest_NQR_line_MHz": 2.61}, "O7": {"Vzz_1e21_V_per_m2": 13.5, "asymmetry": 0.07, "isotope": "17O", "quadrupole_coupling_size_MHz": 8.35, "highest_NQR_line_MHz": 2.5}, "O8": {"Vzz_1e21_V_per_m2": 14.4, "asymmetry": 0.24, "isotope": "17O", "quadrupole_coupling_size_MHz": 8.92, "highest_NQR_line_MHz": 2.65}}}, "structure": {"cell": {"a": 8.18, "c": 22.025}, "sites": [["Mg", "3a", 0, 0, -0.0008], ["Cr", "3a", 0, 0, 0.2084], ["Cr", "3a", 0, 0, 0.4956], ["Cr", "3a", 0, 0, 0.7027], ["S", "9b", -0.0002, 0.709, 0.102], ["S", "9b", 0.0543, 0.3782, 0.2696], ["O", "9b", 0.0456, 0.8302, 0.4442], ["O", "9b", 0.0801, 0.851, 0.0548], ["O", "9b", 0.085, 0.8617, 0.7523], ["O", "9b", 0.141, 0.6881, 0.8268], ["O", "9b", 0.1452, 0.4626, 0.2112], ["O", "9b", 0.1604, 0.4705, 0.9319], ["O", "9b", 0.1809, 0.4258, 0.6167], ["O", "9b", 0.2025, 0.4466, 0.3182]], "relaxed_in": "r²SCAN+U (U = 1 eV on Cr)", "starting_structure": "a calculated one from the Materials Project"}, "ground_state": {"method": "r²SCAN+U", "program": "dft", "energy_above_hull_meV_per_atom": 16, "magnetic_order": "ferromagnetic"}, "notes_on_the_results": {"notes": ["Where the asymmetry is near 1, Vzz's sign and axis say little.", "The remaining notes are on the crystal's structure and ground state.", "The Cr ions lie on a symmetry axis and, by a rough count from the net moment, may have their d level partly filled, and no run started from a Jahn–Teller distortion that alternates from ion to ion. So r²SCAN+U could have missed a gap that needs such a distortion, or an order of the orbitals or charges.", "The electrons with a U may settle in several states, and this is the lowest that a search found in this cell."]}, "run_times": {"this_property": ["r²SCAN+U single point with electric field gradients, 2 runs (34 atoms, spin-polarised): 56 s (5×5×5 k-mesh) and 1.8 min (320 k-points) on 16 vCPUs (AMD EPYC)."]}}